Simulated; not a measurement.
{"formula": "Cu2CoFe3(PO4)6", "space_group": "R3", "property": "relaxed structure and formation energy", "method": {"name": "r²SCAN+U (U = 2.3 eV on Co and 2.5 eV on Fe)", "program": "dft", "known_error": "On oxides and halides with a U in our tests, it missed measured formation enthalpies by 0.03 eV per atom and volumes by 1% on average. Its competing phases and elements may have used any of our builds. Put on one zero, their energies agreed within 0.13 meV per atom in nine of ten, but about one magnetic run in fifty ended in another state."}, "notes": ["A learned potential took the relaxation's first steps, and DFT finished it. No distortion of lower symmetry was looked for, except any that an order of spins or orbitals brings, so the crystal may be unstable against one.", "The hull is built from a list of measured and predicted phases of these elements, in the same method. Most of those were relaxed by a learned potential and then loosely by DFT, which in a few left the potential's cell as it was.", "The energies of the metals with a U, and of O₂, F₂ and Cl₂, each have a shift that is fitted to measured formation enthalpies.", "A label such as Cu1 counts that element's sites, in the structure's order.", "The formation energy is relative to fcc Cu, Co's fitted energy, Fe's fitted energy, black P (measured enthalpies usually start from red P or else from white P, which lies higher) and O₂'s fitted energy.", "r²SCAN binds monovalent Cu in oxides too weakly against divalent Cu and the metal, by about 0.1 eV for each Cu atom in our test against measurement. So it makes Cu₂O unstable against CuO and Cu, though the real one is stable.", "r²SCAN+U can choose the wrong magnetic order, or give one to a crystal that really has none."], "caution": "Some of these results are doubtful; see the notes after them.", "values": {"formation_energy_eV_per_atom": -1.932, "energy_above_hull_meV_per_atom": 83, "band_gap_eV": 0.34, "gap_is_direct": false, "least_direct_gap_eV": 0.42, "density_g_per_cm3": 3.61, "volume_Å3_per_atom": 11.8, "magnetic_order": "ferrimagnetic", "kind_of_order_is_decided_in_this_method": false, "net_moment_μB_per_formula_unit": 1.0, "dimensions_of_bonding": 3, "is_polar": true, "nearest_neighbours_Å": {"P–O": 1.51, "Co–O": 1.9, "Fe–O": 1.91, "Cu–O": 2.08}, "neighbours": {"Cu1 and Cu2": "6 O at 2.08 to 2.10 Å", "Co": "6 O (3 at 1.90 and 3 at 2.04 Å) [CoO₆ octahedron, angles 77 to 101°]", "Fe1, Fe2 and Fe3": "6 O at 1.91 to 2.07 Å [FeO₆ octahedron, angles 76 to 101°]", "P1 and P2": "4 O at 1.51 to 1.56 Å", "O1, O2 and O3": "1 P at 1.51 Å and 1 Fe at 1.91 Å (P–O–Fe 151°)", "O4": "1 P at 1.51 Å and 1 Co at 1.90 Å (P–O–Co 150°)", "O5, O6 and O7": "1 P at 1.56 Å, 1 Fe at 2.06 to 2.07 Å and 1 Cu at 2.08 to 2.10 Å", "O8": "1 P at 1.56 Å, 1 Co at 2.04 Å and 1 Cu at 2.08 Å"}, "shortest_distances_of_other_pairs_Å": {"Cu–Co": 2.9, "Cu–Fe": 2.93}, "lowest_mixture_of_other_formulas": [{"formula": "CuFe2(P2O7)2", "space_group": "P2_1/c", "share_of_atoms": 0.438, "formation_energy_eV_per_atom": -2.172, "structure_is_from": "the Materials Project"}, {"formula": "Co3Fe4(PO4)6", "space_group": "P-1", "share_of_atoms": 0.343, "formation_energy_eV_per_atom": -2.156, "structure_is_from": "the Materials Project"}, {"formula": "Cu3(PO4)2", "space_group": "P-1", "share_of_atoms": 0.135, "formation_energy_eV_per_atom": -1.758, "structure_is_from": "the Materials Project"}, {"formula": "Cu3Fe4(PO4)6", "space_group": "P-1", "share_of_atoms": 0.043, "formation_energy_eV_per_atom": -2.043, "structure_is_from": "OQMD"}, {"formula": "O2", "share_of_atoms": 0.042}], "energy_above_that_mixture_meV_per_atom": 83}, "structure": {"cell": {"a": 8.53, "c": 20.216}, "sites": [["Cu", "3a", 0, 0, 0.0005], ["Cu", "3a", 0, 0, 0.4992], ["Co", "3a", 0, 0, 0.1441], ["Fe", "3a", 0, 0, 0.3543], ["Fe", "3a", 0, 0, 0.6443], ["Fe", "3a", 0, 0, 0.855], ["P", "9b", 0.0003, 0.7036, 0.2488], ["P", "9b", 0.0002, 0.2978, 0.7498], ["O", "9b", 0.0099, 0.2036, 0.8117], ["O", "9b", 0.0135, 0.8092, 0.3106], ["O", "9b", -0.0094, 0.1939, 0.6879], ["O", "9b", -0.0111, 0.7957, 0.1864], ["O", "9b", 0.0127, 0.1775, 0.426], ["O", "9b", 0.0142, 0.8352, 0.9262], ["O", "9b", 0.1689, 0.6805, 0.2389], ["O", "9b", 0.1687, 0.4895, 0.7404]], "relaxed_in": "r²SCAN+U (U = 2.3 eV on Co and 2.5 eV on Fe)", "before_relaxation": {"source": "a calculated one from the Materials Project", "space_group": "R3", "cell": {"a": 8.522, "c": 20.714}, "sites": [["Cu", "3a", 0, 0, 0], ["Cu", "3a", 0, 0, 0.4996], ["Co", "3a", 0, 0, 0.1403], ["Fe", "3a", 0, 0, 0.3556], ["Fe", "3a", 0, 0, 0.644], ["Fe", "3a", 0, 0, 0.856], ["P", "9b", 0.0006, 0.7116, 0.248], ["P", "9b", 0.0026, 0.2967, 0.7509], ["O", "9b", 0.0005, 0.1976, 0.8116], ["O", "9b", 0.0011, 0.8054, 0.3102], ["O", "9b", 0.0049, 0.2021, 0.6891], ["O", "9b", 0.005, 0.8117, 0.1864], ["O", "9b", 0.0144, 0.1803, 0.4234], ["O", "9b", 0.0233, 0.8371, 0.9217], ["O", "9b", 0.1708, 0.6886, 0.2418], ["O", "9b", 0.1767, 0.4892, 0.7451]]}}, "notes_on_the_results": {"notes": ["Through its 6 O, Cu1 shares faces with 1 Co and 1 Fe, and corners with 6 P. Through its 6 O, Cu2 shares faces with 2 Fe, and corners with 6 P. Through its 6 O, Co shares a face with 1 Cu, and corners with 6 P. Through its 6 O, each Fe shares a face with 1 Cu, and corners with 6 P. Through its 4 O, each P shares corners with 2 Cu, 1 Co and 3 Fe.", "No other structure of this formula was found to lie lower.", "Occupations of the d shells' natural orbitals, out of 1 for each spin, with U = 2.3 eV on Co and 2.5 eV on Fe: Co, majority 1.00 × 3, 0.98 × 2 and minority 0.99, 0.27 × 2, 0.16 × 2; Fe1, majority 1.00, 0.99 × 2, 0.98 × 2 and minority 0.22 × 2, 0.11 × 2, 0.08; Fe2, majority 1.00, 0.99 × 2, 0.98 × 2 and minority 0.22 × 2, 0.11 × 2, 0.08; Fe3, majority 1.00, 0.99 × 2, 0.98 × 2 and minority 0.22 × 2, 0.11 × 2, 0.08.", "The electrons with a U may settle in several states, and this is the lowest that a search found in this cell.", "The band gap runs from the top of the valence bands at a point near k = (0, 0, 0.62) in the majority spin to the bottom of the conduction bands at the zone-boundary point k = (0.5, 0, 0.5) in the other. The least direct gap within one spin lies at the zone-boundary point k = (0.5, 0, 0.5). Here k is in the reciprocal axes of the conventional cell.", "The crystal has moments on Cu, which has no U, and in our tests on such compounds the gap in r²SCAN+U was typically a third of HSE06's."]}, "run_times": {"relaxation_and_ground_state": ["The learned potential PET-OMat, first guess at the structure, which DFT may not use (36 atoms): 10 s on 4 vCPUs (Intel Xeon).", "r²SCAN+U single point, 59 runs (spin-polarised): from 11 s (36 atoms, 3×3×3 k-mesh) to 3.1 min (72 atoms, 64 k-points) on 16 vCPUs, summing to 37 min.", "r²SCAN+U single point, 2 runs (36 atoms, 16 k-points, spin-polarised, light settings): 21 to 22 s each on 4 vCPUs (AMD EPYC).", "r²SCAN+U search for the lowest filling of the orbitals, 2 runs (36 atoms, 9 k-points, spin-polarised, light settings): 33 s to 5.5 min each on 4 vCPUs (AMD EPYC).", "r²SCAN+U relaxation, 4 runs (spin-polarised): from 28 s (36 atoms, 50 k-points, 6 steps) to 3.1 min (72 atoms, 24 k-points, 9 steps) on 16 vCPUs (AMD EPYC), summing to 5.4 min.", "r²SCAN+U single point, 2 runs (36 atoms): 44 s (50 k-points, light settings) and 3.9 min (3×3×3 k-mesh, spin-polarised) on 16 vCPUs.", "r²SCAN+U single point with band energies, 2 runs (36 atoms, 128 k-points, spin-polarised): 76 s (bands at 70 k-points) and 77 s (bands at 73 k-points) on 16 vCPUs (AMD EPYC).", "Together these used 14 vCPU-hours."]}}